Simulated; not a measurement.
{"formula": "Ca2Cu3AuGa4", "space_group": "P-4m2", "property": "Bader charges", "method": {"name": "r²SCAN, with Bader's analysis of the density", "program": "our DFT code", "known_error": "In our tests on over 100 crystals, our DFT code's and VASP's mean charges of an element differed by 0.01 e in the median, and by about 0.3 e at most, in perchlorates, where our DFT code's match a calculation with all the electrons."}, "notes": ["Sites are numbered by element in the order of the structure's list, and are given only where an element's atoms differ by 0.05 e or more.", "A Bader charge is not an oxidation state: in a salt it's usually smaller, and in an alloy it also counts how the atoms share the space.", "Our own script averages the atoms' charges, and gives any maximum of the density on a bond between two like atoms of a non-metal or metalloid to those atoms.", "Electrons between the atoms, as in an electride, count as an atom's unless the density has a maximum there.", "The values leave out spin–orbit coupling."], "structure": {"cell": {"a": 4.185, "c": 10.31}, "sites": [["Ca", "2g", 0, 0.5, 0.2538], ["Cu", "1a", 0, 0, 0], ["Cu", "2g", 0, 0.5, 0.6284], ["Au", "1b", 0.5, 0.5, 0], ["Ga", "1c", 0.5, 0.5, 0.5], ["Ga", "1d", 0, 0, 0.5], ["Ga", "2g", 0, 0.5, 0.8616]], "relaxed_in": "r²SCAN", "starting_structure": "a calculated one from the Alexandria database"}, "values": {"mean_charges_e": {"Ca": 1.41, "Cu": -0.5, "Au": -1.06, "Ga": -0.07}, "charges_of_unlike_sites_e": {"Cu1": -0.21, "Cu2": -0.64, "Ga1": -0.12, "Ga2": -0.11, "Ga3": -0.03}, "mean_basin_volumes_Å3": {"Ca": 13.9, "Cu": 17.8, "Au": 25.0, "Ga": 18.6}}, "ground_state": {"method": "r²SCAN", "program": "our DFT code", "energy_above_hull_meV_per_atom": 55, "magnetic_order": "none"}, "run_times": {"this_property": ["Our DFT code, r²SCAN single point with Bader charges (10 atoms, 486 k-points): 49 s on 4 vCPUs (AMD EPYC)."]}}